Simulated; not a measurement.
{"formula": "MnFeB", "space_group": "Pmma", "property": "magnetic ground state among collinear orders", "method": {"name": "r²SCAN", "program": "dft", "known_error": "On metals of V to Ni other than oxides and halides in our tests, it told rightly whether a magnet has a net moment or is an antiferromagnet in 82 of 96, made strong magnets' net moments 14% too large on average, and gave moments to 13 of 22 that have no magnetic order. Its competing phases and elements may have used any of our builds. Put on one zero, their energies agreed within 0.13 meV per atom in nine of ten, but about one magnetic run in fifty ended in another state."}, "notes": ["The moments are spins alone, and a site's is that within a sphere whose radius is about 0.4 of its atom's shortest bond.", "A label such as Mn1 counts that element's sites, in the structure's order.", "Moments that are too large can reverse the polarisation's sign, as they do in iron.", "r²SCAN puts the magnetic metals Cr, Fe and Co too low in energy beside many of their compounds, so one that has been made can seem unstable, most of all where that element is among its competing phases.", "In our tests r²SCAN made most magnetic metals' net moments too large, a few by over half. A weak moment can be several times too large, and even a large one may not be real."], "caution": "Some of these results are doubtful; see the notes after them.", "values": {"magnetic_order": "ferromagnetic", "kind_of_order_is_decided_in_this_method": true, "net_moment_μB_per_formula_unit": 4.85, "magnetisation_T": 1.96, "site_moments_μB": {"Mn1": 2.8, "Mn2": 2.63, "Fe1": 2.09, "Fe2": 2.45, "B1": -0.23, "B2": -0.18}, "spin_polarisation_at_fermi_level_percent": -12, "list_of_orders": [{"order": "parallel spins", "energy_meV_per_magnetic_atom": 0}, {"order": "spins opposed in none of the Fe2–Fe2 pairs at 2.44 Å, none of the Fe1–Mn2 pairs at 2.49 Å, all of the Fe1–Mn1 pairs at 2.52 Å, none of the Fe1–Fe2 pairs at 2.53 Å and none of the Fe2–Mn1 pairs at 2.57 Å", "energy_meV_per_magnetic_atom": 35}, {"order": "spins opposed in all of the Fe2–Fe2 pairs at 2.44 Å, none of the Fe1–Mn2 pairs at 2.49 Å, none of the Fe1–Mn1 pairs at 2.52 Å, all of the Fe1–Fe2 pairs at 2.53 Å and none of the Fe2–Mn1 pairs at 2.57 Å", "energy_meV_per_magnetic_atom": 39}]}, "structure": {"cell": {"a": 9.839, "b": 3.008, "c": 5.828}, "sites": [["Mn", "2e", 0.25, 0, 0.1551], ["Mn", "4i", 0.0482, 0, 0.7846], ["Fe", "2f", 0.25, 0.5, 0.808], ["Fe", "4j", 0.1176, 0.5, 0.4351], ["B", "2e", 0.25, 0, 0.5602], ["B", "4j", 0.0887, 0.5, 0.0566]], "relaxed_in": "r²SCAN", "starting_structure": "a calculated one from the Alexandria database"}, "ground_state": {"method": "r²SCAN", "program": "dft", "energy_above_hull_meV_per_atom": 80}, "notes_on_the_results": {"notes": ["By their coarse meshes of k-points, the list's energies can be several meV off.", "The polarisation is averaged over about 0.1 eV, and is negative since it favours the minority spin.", "This is the lowest state found from 45 collinear starts. The list's distances and energies, per Mn or Fe atom, are from rougher runs with fewer k-points, on the structure relaxed from parallel spins. With the two compared states relaxed and with the full k-points, the best other state (spins opposed in all of the Fe2–Fe2 pairs at 2.44 Å, none of Fe1–Mn2 at 2.49 Å, none of Fe1–Mn1 at 2.52 Å, all of Fe1–Fe2 at 2.53 Å and none of Fe2–Mn1 at 2.57 Å) lies 28 meV per Mn or Fe atom higher. The list leaves out further states, from +48 up.", "The best other state, which lay at +39 meV per Mn or Fe atom in the rougher runs, has relaxed into a structure that differs from the ground state's by a strain of up to 2.4% and shifts of up to 0.07 Å. A start with parallel spins that is relaxed from there reaches no clearly lower form."]}}